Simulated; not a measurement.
{"formula": "Nb5B6", "space_group": "Cmmm", "property": "lattice thermal conductivity", "of": {"temperature_K": 600}, "method": {"name": "the phonons' Boltzmann equation with three-phonon, four-phonon and isotope scattering but none by electrons, and wave-like tunnelling between branches, on forces from r²SCAN", "program": "The DFT code, phono3py 4.13 and FourPhonon 1.3, with our own scripts for the force constants", "known_error": "In our test on six metals, against the lattice's part in published calculations that have the electrons' scattering, three came within 15% and three were about 2 to 4 times too high, and four carbides and nitrides that we checked for their high values were 4 to 9 times too high."}, "notes": ["The conductivity is a mean over directions, for the perfect lattice as it is at 0 K, whether or not that survives to this temperature.", "The force constants were fitted to the forces in 126 randomly displaced supercells, without the long-range forces of Born charges, which need a gap.", "In r²SCAN the crystal has no gap, or one of under 0.1 eV. Heat that electrons carry, which is most of a good metal's, is left out, and so is their scattering of phonons. In our test, InAs, InSb and black phosphorus, whose calculated gaps are under 0.1 eV, came within 13% of their measured conductivities. Cu, TiC and θ-TaN came within 15% of the lattice's part in published calculations that have that scattering, but W was 4 times as high. Al was about 2 to 3.5 times as high as published even without it.", "The strongest bonds set the cubic forces' share, which says little of a loosely held atom.", "The carriers' medians are weighted by the heat that each mode carries, and that of the free path needn't be the product of the other two. These medians follow whichever modes still carry the heat, so more scattering can raise them.", "Branches are counted from the lowest at each wavevector.", "The phonons' mesh has 858 wavevectors, and a listed mode's share of the heat is that of all its equivalent wavevectors together. The modes nearest Γ also stand for the longer waves that the mesh misses, so their shares, and those of the lowest frequencies, depend on the mesh.", "Tunnelling between branches is in the conductivity, and is left out of the shares of the heat and of the medians. Tunnelling isn't calculated again for any figure in grains, with one isotope or without four-phonon scattering.", "The grains' walls are taken to scatter every phonon.", "The heat capacity and the diffusivity too are the vibrations' alone.", "The supercells' electrons are smeared by 0.2 eV, which weakens any anomaly that comes from the Fermi surface.", "Wavevectors q are in the reciprocal axes of the conventional cell."], "caution": "Some of these results are doubtful; see the notes after them.", "structure": {"cell": {"a": 3.155, "b": 22.804, "c": 3.304}, "sites": [["Nb", "2a", 0, 0, 0], ["Nb", "4i", 0, 0.3858, 0], ["Nb", "4j", 0, 0.1943, 0.5], ["B", "4i", 0, 0.2726, 0], ["B", "4j", 0, 0.0818, 0.5], ["B", "4j", 0, 0.4604, 0.5]], "relaxed_in": "r²SCAN", "starting_structure": "a calculated one from the Materials Project"}, "values": {"conductivity_W_per_m_K": 40, "conductivity_by_axis_W_per_m_K": {"a": 47, "b": 27, "c": 48}, "isotopically_pure_conductivity_W_per_m_K": 42, "conductivity_in_100_nm_grains_W_per_m_K": 23, "lattice_thermal_diffusivity_mm2_per_s": 12, "isochoric_heat_capacity_MJ_per_m3_K": 3.48, "heat_carriers": {"median_free_path_nm": 76, "median_speed_km_per_s": 4.0, "median_lifetime_ps": 19, "percent_of_heat_capacity_that_carries_half_the_heat": 2.7}, "frequency_below_which_heat_is_carried_cm-1": {"50%": 164, "90%": 218}, "percent_of_heat_by_frequency_cm-1": {"0 to 50": 3, "50 to 75": 7, "75 to 100": 6, "100 to 125": 9, "125 to 150": 14, "150 to 175": 20, "175 to 200": 22, "200 to 225": 11, "225 to 250": 4, "over 250": 4}, "percent_of_heat_by_branch": {"1": 18, "2": 14, "3": 21, "4": 10, "5": 12, "6": 8, "7 to 33": 17}, "modes_that_carry_the_most_heat": [{"branch": 3, "at": "q = (0, 0, 1/11)", "equivalent_wavevectors": 2, "frequency_cm-1": 74, "speed_km_per_s": 7.8, "lifetime_ps": 54, "percent_of_heat": 1.6}, {"branch": 3, "at": "q = (0, 1/3, 0)", "equivalent_wavevectors": 2, "frequency_cm-1": 42, "speed_km_per_s": 8.6, "lifetime_ps": 86, "percent_of_heat": 1.3}, {"branch": 4, "at": "q = (0, 1/3, 2/11)", "equivalent_wavevectors": 4, "frequency_cm-1": 146, "speed_km_per_s": 6.5, "lifetime_ps": 60, "percent_of_heat": 1.3}, {"branch": 3, "at": "q = (1/13, 1/3, 1/11)", "equivalent_wavevectors": 8, "frequency_cm-1": 113, "speed_km_per_s": 7.8, "lifetime_ps": 14, "percent_of_heat": 1.1}, {"branch": 3, "at": "q = (0, 1/3, 1/11)", "equivalent_wavevectors": 4, "frequency_cm-1": 87, "speed_km_per_s": 8.1, "lifetime_ps": 20, "percent_of_heat": 1.1}, {"branch": 3, "at": "q = (1/13, 1/3, 0)", "equivalent_wavevectors": 4, "frequency_cm-1": 81, "speed_km_per_s": 8.2, "lifetime_ps": 22, "percent_of_heat": 1.1}, {"branch": 5, "at": "q = (2/13, 1/3, 1/11)", "equivalent_wavevectors": 8, "frequency_cm-1": 158, "speed_km_per_s": 6.6, "lifetime_ps": 24, "percent_of_heat": 1.1}, {"branch": 3, "at": "q = (1/13, 0, 0)", "equivalent_wavevectors": 2, "frequency_cm-1": 70, "speed_km_per_s": 8.3, "lifetime_ps": 34, "percent_of_heat": 1.1}], "heat_capacity_weighted_anharmonic_linewidth_percent_of_frequency": 0.72, "cubic_forces_at_classical_thermal_displacements_percent_of_harmonic": 15, "four_phonon_percent_of_heat_carrying_phonons_scattering": 7, "tunnelling_percent_of_conductivity": 1}, "ground_state": {"method": "r²SCAN", "program": "dft", "energy_above_hull_meV_per_atom": 0, "magnetic_order": "none"}, "notes_on_the_results": {"notes": ["Its phonons live so long that scattering by electrons, which is left out, may well dominate. So the conductivity may be several times too high, and fall too fast with temperature.", "The conductivity would be 9% higher without four-phonon scattering, and 5% lower in the relaxation-time approximation.", "Our own correction for the longest sound waves, which phono3py's mesh samples poorly, gives 5% of the conductivity.", "A separate calculation of its harmonic spectrum, by frozen waves, found no imaginary mode at its own wavevectors."]}, "run_times": {"this_property": ["Drawing of randomly displaced supercells: 2 s on 4 vCPUs (AMD EPYC).", "r²SCAN single point, 130 runs: from 6 s (33 atoms, 48 k-points) to 56 s (55 atoms, 48 k-points) on 16 vCPUs, summing to 38 min.", "phono3py and FourPhonon, phonon Boltzmann transport with three-phonon scattering and randomly sampled four-phonon processes, after a fit of force constants to given forces (11 atoms, 858 three-phonon q-points): 4.1 min on 16 vCPUs (Intel Xeon).", "Together these used 11 vCPU-hours."]}}